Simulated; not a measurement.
{"formula": "LiBa4CuO4(CO3)2", "space_group": "I-42m", "property": "Seebeck coefficient against doping and temperature", "of": {"carriers": "holes"}, "method": {"name": "Boltzmann equation at a constant relaxation time, on r²SCAN's bands with spin–orbit coupling", "program": "The DFT code and BoltzTraP2 26.3.1", "known_error": "In our only tests with gaps over 1 eV in r²SCAN, on three oxides and TiCoSb, whose gaps reach 2.2 eV, it fell short of all 14 measured coefficients, typically by a third."}, "notes": ["BoltzTraP2 interpolated the bands from 77 k-points that symmetry leaves distinct, and misses further points near the edges by about 1 meV.", "Each mass is that of one parabolic band with as many holes and the same conductivity or Seebeck coefficient.", "While one sign of carrier conducts, the coefficient depends on how the relaxation time changes with energy, and not on its length. The second set of values has scattering in proportion to the density of states, which in doped crystals missed measurements by more, nearly always falling short, and sometimes had the wrong sign.", "The highest power factor is sought among the dopings of 10¹⁷ to 10²¹ per cm³ that give the coefficient the carriers' own sign, and leave the Fermi level within 0.5 eV of the gap.", "Doping only moves the Fermi level in the static crystal's bands, which is crude at 10²¹ per cm³. Phonon drag and polarons are left out, and whether the crystal can be so doped or so heated isn't calculated.", "The remaining notes are on the crystal's structure and ground state.", "In our tests on oxides and fluorides of Cu or Ag that is beyond divalent, the gap in r²SCAN was typically 45 to 65% narrower than HSE06's, which may itself be too wide."], "caution": "Some of these results are doubtful; see the notes after them.", "values": {"net_doping_per_cm3": [1e+18, 1e+19, 1e+20, 1e+21], "seebeck_coefficient_microvolt_per_K": {"300 K": [627, 429, 231, 54], "600 K": [686, 488, 290, 99], "900 K": [717, 529, 331, 141]}, "seebeck_coefficient_with_scattering_by_density_of_states_microvolt_per_K": {"300 K": [620, 422, 224, 45], "600 K": [673, 474, 276, 76], "900 K": [692, 504, 306, 105]}, "seebeck_coefficient_by_axis_microvolt_per_K": {"a": {"300 K": [627, 429, 231, 54], "600 K": [686, 488, 289, 99], "900 K": [717, 529, 331, 141]}, "c": {"300 K": [686, 497, 313, 209], "600 K": [1048, 850, 650, 412], "900 K": [1002, 804, 602, 372]}}, "conductivity_over_relaxation_time_1e18_per_ohm_m_s": {"300 K": [0.013, 0.13, 1.3, 12], "600 K": [0.012, 0.12, 1.2, 10], "900 K": [0.01, 0.099, 0.97, 8.3]}, "conductivity_over_relaxation_time_by_axis_1e18_per_ohm_m_s": {"a": {"300 K": [0.019, 0.19, 1.9, 18], "600 K": [0.018, 0.18, 1.8, 16], "900 K": [0.015, 0.15, 1.5, 12]}, "c": {"300 K": [1.2e-06, 1.2e-05, 0.00012, 0.0033], "600 K": [7e-06, 7e-05, 0.00077, 0.02], "900 K": [2.7e-05, 0.00027, 0.0028, 0.043]}}, "undoped_seebeck_coefficient_microvolt_per_K": {"900 K": -47}, "undoped_seebeck_coefficient_with_scattering_by_density_of_states_microvolt_per_K": {"900 K": -60}, "undoped_seebeck_coefficient_by_axis_microvolt_per_K": {"a": {"900 K": -47}, "c": {"900 K": 1208}}, "undoped_conductivity_over_relaxation_time_1e18_per_ohm_m_s": {"900 K": 0.0014}, "undoped_conductivity_over_relaxation_time_by_axis_1e18_per_ohm_m_s": {"a": {"900 K": 0.0021}, "c": {"900 K": 1.8e-06}}, "undoped_carriers_of_each_sign_per_cm3": {"900 K": 6.8e+16}, "fermi_level_below_the_valence_band_top_eV": {"300 K": [-0.14, -0.08, -0.01, 0.12], "600 K": [-0.31, -0.19, -0.07, 0.11], "900 K": [-0.51, -0.33, -0.15, 0.07]}, "conductivity_mass_in_electron_masses": {"300 K": [2.2, 2.2, 2.2, 2.4], "600 K": [2.4, 2.4, 2.4, 2.7], "900 K": [2.9, 2.9, 2.9, 3.4]}, "seebeck_mass_in_electron_masses": {"300 K": [2.8, 2.8, 2.7, 1.8], "600 K": [2.2, 2.2, 2.2, 1.8], "900 K": [2.0, 2.0, 2.0, 1.9]}, "highest_power_factor_over_relaxation_time_1e10_W_per_m_K2_s": {"300 K": 7.5, "600 K": 13, "900 K": 18}, "doping_at_that_power_factor_per_cm3": {"300 K": 2e+20, "600 K": 4e+20, "900 K": 6e+20}, "seebeck_coefficient_at_that_power_factor_microvolt_per_K": {"300 K": 169, "600 K": 175, "900 K": 180}, "gap_of_these_bands_eV": 1.43}, "structure": {"cell": {"a": 5.761, "c": 15.256}, "sites": [["Li", "2a", 0, 0, 0], ["Ba", "8h", 0, 0.5, 0.1178], ["Cu", "2b", 0, 0, 0.5], ["C", "4e", 0, 0, 0.2262], ["O", "4e", 0, 0, 0.1409], ["O", "8i", 0.1381, 0.1381, 0.2666], ["O", "8i", 0.2269, 0.2269, 0.5015]], "relaxed_in": "r²SCAN", "starting_structure": "a calculated one from the Materials Project"}, "ground_state": {"method": "r²SCAN", "program": "dft", "energy_above_hull_meV_per_atom": 0, "magnetic_order": "none"}, "notes_on_the_results": {"notes": ["The undoped crystal's own electrons and holes change the coefficient by 10 μV/K or more up to 10¹⁸ per cm³ at 900 K, and the second set's often at heavier doping and lower temperature too. Those values hang on the gap, and on giving electrons and holes the same relaxation time. r²SCAN usually makes a gap too narrow. HSE06 gives these bands a gap of 2.69 eV.", "The bands have a gap of 1.43 eV, against a gap of 1.43 eV without spin–orbit coupling.", "Within 0.3 eV of their top, the valence bands have maxima at the zone-boundary point k = (0, 0, 1) (one valley). Here k is in the reciprocal axes of the conventional cell. Valleys with a barrier of under 15 meV between them count as one.", "The undoped values hang on the gap, and the coefficient above all on the assumption that electrons and holes have the same relaxation time. At 900 K they hold only for a perfect crystal, since a real one's defects can outnumber so few carriers. At 300 and 600 K the gap is too wide for the sums to give them.", "The values without an axis are for grains of all orientations side by side. It can conduct under 5% as well along c as it does at best, so the coefficient there is of little use, and a few carriers of the other sign can set it."]}, "run_times": {"this_property": ["r²SCAN+SOC single point with band energies, 2 runs (18 atoms, 32 k-points): 19 s (bands at 20 k-points) and 56 s (bands at 97 k-points) on 16 vCPUs (AMD EPYC).", "BoltzTraP2, band interpolation and Boltzmann transport (18 atoms, 18 bands, 77 irreducible k-points): 5 s on 4 vCPUs (AMD EPYC).", "BoltzTraP2, band interpolation and search for valleys (18 atoms, 18 bands, 77 irreducible k-points): 2 s on 4 vCPUs (AMD EPYC).", "Together these used 20 vCPU-minutes."]}}